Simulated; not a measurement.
{"formula": "PdRhGeO6", "space_group": "P4_2nm", "property": "relaxed structure and formation energy", "method": {"name": "r²SCAN", "program": "dft", "known_error": "On oxides and halides in our tests, it missed measured formation enthalpies by 0.07 eV per atom and volumes by 1% on average. Its competing phases and elements may have used any of our builds. Put on one zero, their energies agreed within 0.13 meV per atom in nine of ten, but about one magnetic run in fifty ended in another state."}, "notes": ["A learned potential took the relaxation's first steps, and DFT finished it. No distortion of lower symmetry was looked for, except any that an order of spins or orbitals brings, so the crystal may be unstable against one.", "The hull is built from a list of measured and predicted phases of these elements, in the same method. Most of those were relaxed by a learned potential and then loosely by DFT, which in a few left the potential's cell as it was.", "In our tests the cohesive energies of 22 transition metals missed by 0.4 eV per atom on average, and a compound carries its elements' errors in proportion.", "A label such as O1 counts that element's sites, in the structure's order.", "The formation energy is relative to fcc Pd (ferromagnetic in r²SCAN, unlike the real metal; the moments lower that metal by about 10 meV per Pd atom), fcc Rh, diamond Ge and O₂ molecules.", "Our list of phases has no other structure of this formula, so none was compared.", "The calculation leaves out spin–orbit coupling, which is strong on Rh, and can change or remove the moments, and with them the order and any gap.", "r²SCAN can choose the wrong magnetic order, or give one to a crystal that really has none."], "caution": "Some of these results are doubtful; see the notes after them.", "values": {"formation_energy_eV_per_atom": -1.036, "energy_above_hull_meV_per_atom": 39, "cohesive_energy_eV_per_atom": 4.42, "band_gap_eV": 0.22, "gap_is_direct": false, "least_direct_gap_eV": 0.26, "density_g_per_cm3": 6.89, "volume_Å3_per_atom": 10.11, "magnetic_order": "ferromagnetic", "kind_of_order_is_decided_in_this_method": true, "net_moment_μB_per_formula_unit": 1.0, "dimensions_of_bonding": 3, "is_polar": true, "nearest_neighbours_Å": {"Ge–O": 1.88, "Rh–O": 1.94, "Pd–O": 1.97}, "neighbours": {"Pd": "6 O (2 at 1.97 and 4 at 1.99 Å) [PdO₆ octahedron, angles 75 to 103°]", "Rh": "6 O (2 at 1.94, 2 at 1.97 and 2 at 1.98 Å) [RhO₆ octahedron, angles 75 to 103°]", "Ge": "6 O (2 at 1.88, 2 at 1.89 and 2 at 1.91 Å) [GeO₆ octahedron, angles 79 to 101°]", "O1": "1 Ge at 1.88 Å, 1 Rh at 1.97 Å and 1 Pd at 1.97 Å", "O2": "1 Ge at 1.91 Å, 1 Rh at 1.94 Å and 1 Pd at 1.99 Å", "O3": "1 Ge at 1.89 Å, 1 Rh at 1.98 Å and 1 Pd at 1.99 Å"}, "shortest_distances_of_other_pairs_Å": {"Rh–Ge": 3.02, "Pd–Ge": 3.04, "Pd–Rh": 3.05}, "lowest_mixture_of_other_formulas": [{"formula": "GeO2", "space_group": "P4_2/mnm", "share_of_atoms": 0.333, "formation_energy_eV_per_atom": -1.818, "structure_is_from": "the Materials Project"}, {"formula": "PdO2", "space_group": "Pnnm", "share_of_atoms": 0.333, "formation_energy_eV_per_atom": -0.449, "structure_is_by_analogy": true}, {"formula": "RhO2", "space_group": "P4_2/mnm", "share_of_atoms": 0.333, "formation_energy_eV_per_atom": -0.956, "structure_is_from": "the Materials Project"}], "energy_above_that_mixture_meV_per_atom": 39}, "structure": {"cell": {"a": 4.471, "c": 9.109}, "sites": [["Pd", "2a", 0, 0, 0], ["Rh", "2a", 0, 0, 0.3344], ["Ge", "2a", 0, 0, 0.6661], ["O", "4c", 0.1887, 0.1887, 0.5062], ["O", "4c", 0.1928, 0.1928, 0.827], ["O", "4c", 0.2014, 0.2014, 0.168]], "relaxed_in": "r²SCAN", "before_relaxation": {"source": "a calculated one from the Alexandria database", "space_group": "P4_2nm", "cell": {"a": 4.542, "c": 9.255}, "sites": [["Pd", "2a", 0, 0, 0], ["Rh", "2a", 0, 0, 0.3346], ["Ge", "2a", 0, 0, 0.6666], ["O", "4c", 0.1878, 0.1878, 0.506], ["O", "4c", 0.1925, 0.1925, 0.8266], ["O", "4c", 0.201, 0.201, 0.1687]]}}, "notes_on_the_results": {"notes": ["Through its 6 O, Pd shares edges with 1 Rh and 1 Ge, and corners with 4 Rh and 4 Ge. Through its 6 O, Rh shares edges with 1 Pd and 1 Ge, and corners with 4 Pd and 4 Ge. Through its 6 O, Ge shares edges with 1 Pd and 1 Rh, and corners with 4 Pd and 4 Rh.", "The band gap is indirect, from Γ to a point near k = (0.38, 0.01, 0). Both edges of the gap belong to the minority spin. The least direct gap within one spin lies at a point near k = (0.33, 0, 0). Here k is in the reciprocal axes of the conventional cell.", "Without a U, the gap in r²SCAN of a compound with moments on an open d shell can be several times too narrow."]}, "run_times": {"relaxation_and_ground_state": ["The learned potential PET-MAD, first guess at the structure, which DFT may not use (18 atoms): 11 s on 4 vCPUs (AMD EPYC).", "r²SCAN single point, 7 runs (18 atoms): from 10 s (100 k-points, light settings) to 32 s (196 k-points, spin-polarised) on 4 vCPUs, summing to 2.3 min.", "r²SCAN single point, 12 runs (spin-polarised): from 10 s (18 atoms, 256 k-points, light settings) to 82 s (72 atoms, 64 k-points, light settings) on 16 vCPUs, summing to 5.7 min.", "r²SCAN relaxation, 2 runs (18 atoms, spin-polarised, 5 steps): 14 s (100 k-points) and 30 s (288 k-points) on 16 vCPUs (AMD EPYC).", "r²SCAN single point with band energies, 3 runs (18 atoms, 288 k-points, spin-polarised): from 18 s (bands at 10 k-points) to 34 s (bands at 75 k-points) on 16 vCPUs (AMD EPYC), summing to 73 s.", "Together these used 2.2 vCPU-hours."]}}